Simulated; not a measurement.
{"formula": "Mg3HgS4", "space_group": "P-43m", "property": "surface energy and band edges", "of": {"face": "(2 1 0)", "terminations": ["S, with Mg (out of MgHg) at 0.57 Å and S at 1.15 Å beneath it as cut", "Hg (out of MgHg), with S at 0.66 Å beneath it as cut"]}, "method": {"name": "r²SCAN on a slab", "program": "dft"}, "notes": ["The cut isn't flat, but goes round some atoms.", "The cut breaks 6.8 Mg–S (2.45 Å) and 4.1 Hg–S (2.57 Å) bonds per nm², for the two new faces together.", "The slab's two sides differ, so its energy and stress are their means, and any pair of numbers is in the order of the terminations.", "The slab is bare and stoichiometric. A learned potential (PET-OMat) chose its cut.", "The values leave out spin–orbit coupling.", "The remaining notes are on the crystal's structure and ground state.", "The gap in r²SCAN is typically 20 to 30% too narrow, by our tests."], "caution": "Some of these results are doubtful; see the notes after them.", "values": {"mean_surface_energy_J_per_m2": null, "ionisation_energy_eV": null, "electron_affinity_eV": null}, "structure": {"cell": {"a": 5.724}, "sites": [["Mg", "3c", 0, 0.5, 0.5], ["Hg", "1a", 0, 0, 0], ["S", "4e", 0.2587, 0.2587, 0.2587]], "relaxed_in": "r²SCAN", "starting_structure": "a calculated one, made by putting other elements into a structure from the Materials Project or the Crystallography Open Database and relaxing it with the learned potential PET-OMat", "slab": {"atoms": 48, "thickness_A": 15.4, "surface_cell": {"a": 5.72, "b": 12.8, "gamma": 90.0}}}, "ground_state": {"method": "r²SCAN", "program": "dft", "energy_above_hull_meV_per_atom": 34, "magnetic_order": "none"}, "notes_on_the_results": {"notes": ["As cut, the slab has an electric field inside, from a polar cut or from charge that passes between its sides, and it wasn't relaxed. Another termination of this face needn't have one. Such a field tilts a slab's levels, and makes its energy depend on its thickness. So its figures are unreliable, and none is given as a value."], "on_the_method": {"known_error": "None applies, since it gives no value."}}, "run_times": {"this_property": ["The learned potential PET-OMat, first guess at the structure, which DFT may not use (8 atoms): 8 s on 4 vCPUs (AMD EPYC).", "The learned potential PET-OMat, screening and relaxations of candidate slabs, 3 runs (at most 128 atoms): from 59 s (1 face) to 3.9 min (9 faces) on 16 vCPUs (Intel Xeon), summing to 6.2 min.", "r²SCAN single point, 7 runs (cell with vacuum): from 16 s (40 atoms, 12 k-points) to 1.9 min (48 atoms, 50 k-points) on 16 vCPUs, summing to 5.0 min.", "r²SCAN single point, 11 runs: from 8 s (8 atoms, 72 k-points) to 71 s (8 atoms, 1,300 k-points) on 4 vCPUs (AMD EPYC), summing to 5.1 min.", "r²SCAN relaxation in a fixed cell, 6 runs (cell with vacuum): from 10 s (24 atoms, 6 k-points, 5 steps) to 86 s (96 atoms, 4 k-points, 7 steps) on 16 vCPUs (AMD EPYC), summing to 3.4 min.", "r²SCAN single point with band energies, 3 runs (cell with vacuum): from 29 s (32 atoms, 16 k-points, bands at 24 k-points) to 2.0 min (96 atoms, 4 k-points, bands at 12 k-points) on 16 vCPUs (AMD EPYC), summing to 3.3 min.", "r²SCAN single point with band energies (8 atoms, 54 k-points, bands at 1 k-point): 6 s on 4 vCPUs (AMD EPYC).", "HSE06 single point with band energies (8 atoms, 54 k-points, bands at 2 k-points): 14 s on 16 vCPUs (AMD EPYC).", "HSE06 single point, 3 runs (cell with vacuum): from 23 s (24 atoms, 9 k-points) to 1.7 min (64 atoms, 2 k-points) on 16 vCPUs (AMD EPYC), summing to 2.6 min.", "Together these used 5.9 vCPU-hours.", "These runs were for 4 cuts of its faces together."]}}